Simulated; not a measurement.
{"fragment": "BH2OC(CH3)(CHC(CH3)(O))", "formula": "BC5H9O2", "face": "Mo(111)", "about": "Part of a network of reactions for the thermal atomic layer deposition of Mo on itself. The slab was cut from the crystal at rev-vdW-DF2's lattice (a = 3.149 Å), and is 9.7 Å thick, with its lowest 50% of atoms held. In rev-vdW-DF2 its surface energy is 8% above that of the lowest face that was tried, (110). In rev-vdW-DF2's tests of this slab with Cl, CO and an adatom, a finer k-mesh than the energies' moved an energy of adsorption by up to 0.03 eV (1.5%), a wider cell (where the site was the same) by 0.010 eV (0.6%), and more held layers by 0.06 eV (3.7%), where the percentages are of those energies' mean size.", "method": "Plane-wave PAW DFT. rev-vdW-DF2 made the structures and vibrations, from starts that learned potentials proposed, and r²SCAN+rVV10, optB88-vdW and RPBE are single points on those structures. optB88-vdW is close kin to rev-vdW-DF2, so their agreement shows little, and RPBE has no dispersion, so it binds large fragments too weakly. A star marks what is adsorbed. Each fragment is alone in its cell on a clean face, where a film that grows is crowded and rough. Energies are electronic, with no zero-point energy unless they say so. The slab is Mo84, with its lowest 42 atoms held, in a cell of 1.20 nm² by 27.5 Å, with a dipole correction. Its k-mesh is 2×2 shifted for structures and 3×3 shifted for energies, which are extrapolated from a Gaussian smearing of 0.2 eV. Each energy had a search for lower electronic states. rev-vdW-DF2's also tested for a magnet, and the other methods have spin only where it found one. Free molecules and solids were relaxed in rev-vdW-DF2 too, in cells and meshes of their own, and each method has one cutoff for them and the slab. Atoms count as bonded within 1.22 times the sum of their covalent radii plus 0.1 Å, and hollows of different stacking aren't told apart. Wavenumbers are with the slab held still, so by the reduced mass the stretch of a bond to one of its atoms is too low, by up to about half where that atom is much the lighter.", "search": "The learned potential PET-MAD relaxed 112 starts, which were made by docking it at random sites. It then tried 96 changes to the lowest. Another learned potential relaxed 144 more starts. DFT relaxed 5 of the proposed structures.", "known_errors": ["Against 9 binding energies of H, O and small molecules on Ru, Rh and Ir, derived from measurements, the mean absolute error was 0.33 eV (29% of the mean size) in rev-vdW-DF2, 0.49 (43%) in r²SCAN+rVV10, 0.33 (29%) in optB88-vdW and 0.29 (25%) in RPBE. In rev-vdW-DF2, all of them were too strong. RPBE's error is mostly that of NH₃ and two alkanes, which it binds too weakly or not at all. In rev-vdW-DF2, 7 differences between them of over 0.2 eV (0.61 on average) were 25% off, and 100% had the right sign. So rev-vdW-DF2 missed our pass mark (0.2 eV and 25%, with differences under 50% off and 85% right in sign). Trends between faces are barely tested. No measured case had a halogen, a precursor or a large ligand, or was on Mo or a compound.", "A random 75 early fragments were searched again, about three times as hard and from another seed. In rev-vdW-DF2 that found a state over 0.1 eV lower (3% of a mean formation energy) in 6 of them, by at most 0.8 eV. The larger ones among them had had about 50 to 65 starts on PET-MAD, where later ones have 112."], "first_starts_that_became_something_else_on_PET-MAD": {"BHOC(CH3)(CHC(CH3)(O))* + H*": 18, "cyclo[BH2OC(CH3)CHC(CH3)O]*": 1, "cyclo[BH2C(CH3)(CHC(CH3)(O))O]*": 1, "BHOC(CH3)(CHCCH3)* + H* + O*": 1}, "adsorption_energy_eV": {"reaction": "BH2OC(CH3)(CHC(CH3)(O))(g) → BH2OC(CH3)(CHC(CH3)(O))*", "rev-vdW-DF2": -3.0, "r²SCAN+rVV10": -3.48, "optB88-vdW": -2.85, "RPBE": -1.13, "range": "2.35 eV, 90% of their mean size (0.63 eV without RPBE)", "signs": "agree"}, "formation_energy_eV": {"reaction": "BH3(g) + 2 H2O(g) + 5 CH4(g) → BH2OC(CH3)(CHC(CH3)(O))* + 9 H2(g)", "rev-vdW-DF2": 0.55, "r²SCAN+rVV10": 0.77, "optB88-vdW": 0.62, "RPBE": 3.51, "range": "2.96 eV, 217% of their mean size (0.22 eV without RPBE)", "signs": "agree"}, "desorption": {"about": "Whole, by detailed balance with an ideal gas, assuming that every collision sticks with no barrier, on 15 sites a nm². It may react sooner. The adsorbate's atoms vibrate harmonically on a rigid slab, with imaginary modes and those under 50 cm⁻¹ raised to that, which understates the entropy of what is loosely bound.", "°C": [200, 300, 400], "rev-vdW-DF2_zero_point_change_on_adsorbing_eV": -0.2, "free_energy_of_adsorption_at_10_Pa_eV": {"rev-vdW-DF2": [-1.71, -1.41, -1.11], "r²SCAN+rVV10": [-2.19, -1.89, -1.59], "optB88-vdW": [-1.56, -1.26, -0.96], "RPBE": [0.16, 0.46, 0.76]}, "log10_rate_constant_per_s": {"rev-vdW-DF2": [-14.4, -8.6, -4.5], "r²SCAN+rVV10": [-19.4, -12.7, -8.1], "optB88-vdW": [-12.7, -7.2, -3.4], "RPBE": [5.6, 7.9, 9.5], "range": [25.0, 20.6, 17.6], "range_without_RPBE": [6.7, 5.5, 4.7]}}, "in_rev-vdW-DF2": {"bonded": "B to 4 Mo; H to 2 Mo; H to 1 Mo; O to 1 Mo (×2); C to 2 Mo; C to 1 Mo", "bonds_to_the_slab_Å": {"B1–Mo(s)": [2.36, 2.39, 2.66, 2.75], "H2–Mo(s)": [1.98, 2.11], "H3–Mo(s)": [1.86], "O4–Mo(s)": [2.28], "C5–Mo(s)": [2.29, 2.48], "C10–Mo(s)": [2.48], "O17–Mo(s)": [2.01]}, "own_bonds_Å": {"B1–H2": 1.44, "B1–H3": 1.32, "B1–O4": 1.48, "O4–C5": 1.46, "C5–C6": 1.52, "C5–C10": 1.5, "C10–C12": 1.4, "C12–C13": 1.5, "C12–O17": 1.31}, "bader_charge_e": -1.74, "bader_charges_e": {"B1": 0.95, "O4": -1.25, "C5": 0.1, "C6": 0.0, "C10": -0.2, "C12": 0.68, "C13": 0.02, "O17": -1.17}, "work_function_eV": {"clean": 4.27, "with_it": 3.86}, "d_band_centre_of_the_bonded_atoms_when_clean_eV": -0.15, "largest_move_of_a_slab_atom_Å": 0.18, "wavenumbers_cm-1": "83 99 119 140 151 168 204 229 261 273 289 300 346 393 434 479 497 570 574 623 706 781 829 865 905 949 975 998 1017 1049 1101 1144 1166 1196 1321 1338 1355 1381 1388 1397 1432 1466 1523 1687 2777 2868 2924 2959 2962 3041 3048", "poses_and_their_eV_above_it_on_the_structures_mesh": [["B to 4 Mo; H to 2 Mo; H to 1 Mo; O to 1 Mo (×2); C to 2 Mo; C to 1 Mo", 0.0], ["B to 4 Mo; H to 1 Mo; H to 2 Mo; O to 1 Mo (×2); C to 2 Mo (×2)", 0.0], ["B to 4 Mo; H to 1 Mo (×2); O to 1 Mo (×2); C to 2 Mo (×2)", 0.02], ["B to 4 Mo; H to 1 Mo (×2); O to 1 Mo (×2); C to 1 Mo; C to 2 Mo (×2)", 0.08], ["B to 3 Mo; H to 1 Mo (×3); C to 1 Mo (×3); C to 2 Mo; O to 2 Mo", 0.1]], "structure_Å": "B1 0.00 0.00 0.81; H2 -1.28 -0.60 1.11; H3 -0.26 1.09 1.51; O4 1.08 -0.52 1.68; C5 1.40 -1.94 1.64; C6 2.58 -2.11 2.59; H7 2.31 -1.72 3.59; H8 2.87 -3.17 2.66; H9 3.49 -1.55 2.26; C10 0.17 -2.72 2.00; H11 -0.54 -2.16 2.63; C12 0.20 -4.09 2.27; C13 -0.89 -4.79 3.02; H14 -0.50 -5.16 3.98; H15 -1.76 -4.15 3.19; H16 -1.21 -5.69 2.45; O17 1.22 -4.84 1.93; Mo(s) 0.31 -0.32 -1.54; Mo(s) -2.23 0.14 -0.63; Mo(s) -1.34 -2.29 0.08; Mo(s) -0.50 2.17 0.01; Mo(s) 2.69 -0.85 0.09; Mo(s) 1.20 -2.83 -0.67; Mo(s) 1.98 -5.25 0.11"}, "run_times": ["a search for a fragment's poses with the learned potential PET-MAD (101 atoms): 954 s on 16 vCPUs (Intel Xeon).", "relaxations with a learned potential, and not DFT (101 atoms): 27 s on one shared H100.", "rev-vdW-DF2 relaxation of a slab, 6 runs (84 to 101 atoms): 71 to 617 s each on 16 vCPUs (AMD EPYC, Intel Xeon).", "rev-vdW-DF2 single point on a slab, with a search for lower electronic states, 4 runs (84 to 101 atoms): 73 to 595 s each on 16 vCPUs (AMD EPYC, Intel Xeon).", "r²SCAN+rVV10 single point on a slab, with a search for lower electronic states, 2 runs (84 to 101 atoms): 220 to 396 s each on 16 vCPUs (AMD EPYC, Intel Xeon).", "optB88-vdW single point on a slab, with a search for lower electronic states, 2 runs (84 to 101 atoms): 70 to 107 s each on 16 vCPUs (AMD EPYC).", "RPBE single point on a slab, with a search for lower electronic states, 2 runs (84 to 101 atoms): 80 to 277 s each on 16 vCPUs (AMD EPYC, Intel Xeon).", "rev-vdW-DF2 force constants of an adsorbate by finite differences in the DFT code, 3 runs (101 atoms): 879 to 4,214 s each on 16 vCPUs (AMD EPYC, Intel Xeon)."]}